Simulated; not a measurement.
{"formula": "TbTaO4", "space_group": "P2/c", "property": "relaxed structure and formation energy", "method": {"name": "r²SCAN", "program": "our DFT code", "known_error": "On compounds of trivalent lanthanides with 4f in the core in our tests, it missed measured volumes by 1.5% and five formation enthalpies by 0.1 eV per atom on average. Its competing phases and elements may have used one too. Put on one zero, their energies agreed within 0.13 meV per atom in nine of ten, but about one magnetic run in fifty ended in another state."}, "notes": ["A learned potential took the relaxation's first steps, and DFT finished it. No distortion of lower symmetry was looked for, except any that an order of spins or orbitals brings, so the crystal may be unstable against one.", "The values with spin–orbit coupling rest on a further run, with no atom moved. All the others leave it out. In our tests on six compounds, our DFT code and VASP differed by 0.01 eV per atom on average in the coupling's effect on the formation energy.", "The hull is built from a list of measured and predicted phases of these elements, in the same method. Most of those were relaxed by a learned potential and then loosely by DFT, which in a few left the potential's cell as it was.", "A label such as O1 counts that element's sites, in the structure's order.", "Tb is calculated as trivalent, with its 4f electrons held in the core, so their moment and levels are left out. Its PAW file is pslibrary's, regenerated with an added f projector that was set by agreement with VASP.", "The gap in r²SCAN is usually too narrow, but the 4f levels that are left out, above all Pr's and Tb's, can really lie inside a wide gap, and make the real one narrower still.", "Its values with spin–orbit coupling are our DFT code's without it, plus the changes that VASP finds in r²SCAN, since our DFT code can't add it with our PAW files that hold 4f electrons in the core."], "structure": {"cell": {"a": 5.13, "b": 5.462, "c": 5.323, "beta": 96.57}, "sites": [["Tb", "2e", 0, 0.2352, 0.25], ["Ta", "2f", 0.5, 0.6945, 0.25], ["O", "4g", 0.252, 0.0838, 0.6008], ["O", "4g", 0.2684, 0.4381, 0.9902]], "relaxed_in": "r²SCAN", "before_relaxation": {"source": "a calculated one from the Materials Project", "space_group": "P2/c", "cell": {"a": 5.133, "b": 5.463, "c": 5.323, "beta": 96.52}, "sites": [["Tb", "2e", 0, 0.2347, 0.25], ["Ta", "2f", 0.5, 0.6948, 0.25], ["O", "4g", 0.2518, 0.083, 0.5997], ["O", "4g", 0.2682, 0.4378, 0.9908]]}}, "values": {"formation_energy_eV_per_atom": -3.574, "energy_above_hull_meV_per_atom": 0, "band_gap_eV": 4.56, "gap_is_direct": false, "least_direct_gap_eV": 4.97, "density_g_per_cm3": 9.05, "volume_Å3_per_atom": 12.35, "magnetic_order_without_4f_moments": "none", "formation_energy_with_spin_orbit_eV_per_atom": -3.556, "band_gap_with_spin_orbit_eV": 4.51, "least_direct_gap_with_spin_orbit_eV": 4.92, "dimensions_of_bonding": 3, "is_polar": false, "nearest_neighbours_Å": {"Ta–O": 1.87, "Tb–O": 2.3}, "neighbours": {"Tb": "8 O at 2.30 to 2.51 Å", "Ta": "6 O (2 at 1.87, 2 at 1.98 and 2 at 2.22 Å)", "O1": "1 Ta at 1.87 Å and 2 Tb at 2.30 and 2.36 Å", "O2": "2 Ta at 1.98 and 2.22 Å and 2 Tb at 2.34 and 2.51 Å"}, "shortest_distances_of_other_pairs_Å": {"Ta–Ta": 3.41, "Tb–Ta": 3.5, "Tb–Tb": 3.7}, "lowest_mixture_of_other_formulas": [{"formula": "TbTa3O9", "space_group": "P2_1/m", "share_of_atoms": 0.542, "formation_energy_eV_per_atom": -3.318, "structure_is_by_analogy": true}, {"formula": "Tb3TaO7", "space_group": "C222_1", "share_of_atoms": 0.458, "formation_energy_eV_per_atom": -3.721, "structure_is_from": "the Materials Project"}], "energy_above_that_mixture_meV_per_atom": -70}, "measured": ["The measured magnetic order is antiferromagnetic, at 1.5 K, by neutron diffraction, on a powder (Kelly et al., arXiv:2603.09525, 2026). The calculation holds the 4f electrons of Tb in the core, and so leaves out their moments.", "The measured Néel temperature is 2.1 K, from the specific heat, on a powder (Kelly et al., arXiv:2603.09525, 2026). The calculation holds the 4f electrons of Tb in the core, and so leaves out their moments.", "The measured effective moment of the f ion is 9.65 μB, fitted from 50 to 300 K, by a Curie–Weiss fit, on a polycrystal (Kelly et al., arXiv:2603.09525, 2026).", "A real order can be non-collinear, or repeat over a longer distance than any of the few arrangements that are calculated.", "Measured on TbTaO4 (C2/c): band gap 4.0 eV (optical transmittance)."], "notes_on_the_results": {"notes": ["The formation energy is relative to hcp Tb (with weak ferromagnetic 5d moments in r²SCAN; another order or stacking of that metal may lie slightly lower), bcc Ta and O₂ molecules.", "Another structure of this formula, one from the Materials Project in space group C2/c, lies 4 meV per atom above the crystal, which counts as a tie, and has nearly the same volume.", "The relaxed crystal is itself among the listed phases, one from the Materials Project, and the Materials Project or the COD lists a sample in its space group.", "Formation energies here have false steps from one lanthanide to the next. In our tests against measurement, and relative to La₂O₃, the sesquioxides in plain r²SCAN are bound too weakly by 0.4 eV for each Pr, 0.25 for Nd and 0.1 for Sm, and too strongly for Tb to Tm. The steps are smaller in alloys. The energy above the hull mostly cancels these steps. These calculations overstate the lanthanides' contraction. In our r²SCAN tests against measured cells, insulators' volumes were typically 2% too large with Pr or Nd and 1 to 2% too small with Dy to Tm, against 0.5% too large with Y, La or Lu.", "No moments survive from a start with parallel spins.", "The band gap is indirect, from Γ to a point near k = (0.34, 0.5, 0.36). The least direct gap lies at a point near k = (0.34, 0.31, 0.32). Here k is in the reciprocal axes of the conventional cell.", "In VASP's r²SCAN, the gap with spin–orbit coupling is 4.51 eV, against 4.56 eV without it."]}, "run_times": {"relaxation_and_ground_state": ["The learned potential PET-OMat, first guess at the structure, which DFT may not use (12 atoms): 10 s on 4 vCPUs (AMD EPYC).", "Our DFT code, r²SCAN single point, 2 runs (12 atoms): 8 s (280 k-points) and 19 s (72 k-points, spin-polarised) on 4 vCPUs.", "Our DFT code, r²SCAN relaxation (12 atoms, 72 k-points, 8 steps): 8 s on 4 vCPUs (AMD EPYC 9R45).", "Our DFT code, r²SCAN single point with band energies (12 atoms, 72 k-points, bands at 148 k-points): 15 s on 16 vCPUs (Intel Xeon).", "Our DFT code, r²SCAN single point with band energies, 2 runs (12 atoms, 72 k-points): 9 s (bands at 30 k-points) and 10 s (bands at 39 k-points) on 4 vCPUs (AMD EPYC)."]}}